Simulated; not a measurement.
{"formula": "V3Mn2", "space_group": "P4/mmm", "property": "relaxed structure and formation energy", "method": {"name": "r²SCAN", "program": "dft", "known_error": "On magnetic metals in our tests, it missed measured formation enthalpies by 0.08 eV per atom and volumes by 2% on average. Its competing phases and elements may have used any of our builds. Put on one zero, their energies agreed within 0.13 meV per atom in nine of ten, but about one magnetic run in fifty ended in another state."}, "notes": ["A learned potential took the relaxation's first steps, and DFT finished it. No distortion of lower symmetry was looked for, except any that an order of spins or orbitals brings, so the crystal may be unstable against one.", "The hull is built from a list of measured and predicted phases of these elements, in the same method. Most of those were relaxed by a learned potential and then loosely by DFT, which in a few left the potential's cell as it was.", "In our tests the cohesive energies of 22 transition metals missed by 0.4 eV per atom on average, and a compound carries its elements' errors in proportion.", "The states at the Fermi level are averaged over about 0.1 eV.", "A label such as V1 counts that element's sites, in the structure's order.", "The formation energy is relative to bcc V and antiferromagnetic δ-Mn (lower in r²SCAN than its usual form).", "r²SCAN can give a metal moments that are too large, or that the real one lacks, and can choose the wrong order.", "r²SCAN's large moments on V made several metals' volumes over 5% too large in our tests."], "caution": "Some of these results are doubtful; see the notes after them.", "structure": {"cell": {"a": 2.956, "c": 14.862}, "sites": [["V", "1a", 0, 0, 0], ["V", "1d", 0.5, 0.5, 0.5], ["V", "2g", 0, 0, 0.1997], ["V", "2g", 0, 0, 0.3979], ["Mn", "2h", 0.5, 0.5, 0.0995], ["Mn", "2h", 0.5, 0.5, 0.2978]], "relaxed_in": "r²SCAN", "before_relaxation": {"source": "a calculated one from the Alexandria database", "space_group": "P4/mmm", "cell": {"a": 2.888, "c": 14.59}, "sites": [["V", "1a", 0, 0, 0], ["V", "1d", 0.5, 0.5, 0.5], ["V", "2g", 0, 0, 0.1965], ["V", "2g", 0, 0, 0.393], ["Mn", "2h", 0.5, 0.5, 0.0983], ["Mn", "2h", 0.5, 0.5, 0.2952]]}}, "values": {"formation_energy_eV_per_atom": -0.17, "energy_above_hull_meV_per_atom": 8, "cohesive_energy_eV_per_atom": 4.26, "band_gap_eV": 0.0, "states_at_fermi_level_per_eV_per_atom": 0.56, "unenhanced_sommerfeld_coefficient_mJ_per_K2_per_mol_of_atoms": 1.32, "density_g_per_cm3": 6.72, "volume_Å3_per_atom": 12.99, "magnetic_order": "ferrimagnetic", "kind_of_order_is_decided_in_this_method": true, "net_moment_μB_per_formula_unit": 0.16, "dimensions_of_bonding": 3, "is_polar": false, "nearest_neighbours_Å": {"V–Mn": 2.55, "V–V": 2.58}, "neighbours": {"V1": "8 Mn at 2.56 Å and 6 V (4 at 2.96 and 2 at 2.97 Å)", "V2": "12 V (8 at 2.58 and 4 at 2.96 Å) and 2 Mn at 3.00 Å", "V3": "8 Mn (4 at 2.55 and 4 at 2.57 Å) and 6 V (1 at 2.94, 4 at 2.96 and 1 at 2.97 Å)", "V4": "4 Mn at 2.57 Å and 10 V (4 at 2.58 and 6 at 2.94 to 3.04 Å)", "Mn1": "8 V (4 at 2.56 and 4 at 2.57 Å) and 6 Mn (1 at 2.95 and 5 at 2.96 Å)", "Mn2": "9 V (4 at 2.55, 4 at 2.57 and 1 at 3.00 Å) and 5 Mn (1 at 2.95 and 4 at 2.96 Å)"}, "lowest_mixture_of_other_formulas": [{"formula": "VMn", "space_group": "Pm-3m", "share_of_atoms": 0.8, "formation_energy_eV_per_atom": -0.224, "structure_is_from": "the Materials Project"}, {"formula": "V", "share_of_atoms": 0.2}], "energy_above_that_mixture_meV_per_atom": 8}, "notes_on_the_results": {"notes": ["Learned potentials relaxed some other structures of this formula and put them higher, and DFT didn't calculate them, so one may still be lower."]}, "run_times": {"relaxation_and_ground_state": ["The learned potential PET-OMat, first guess at the structure, which DFT may not use (10 atoms): 7 s on 4 vCPUs (Intel Xeon).", "r²SCAN single point, 3 runs (10 atoms, spin-polarised): from 30 s (72 k-points) to 2.4 min (400 k-points, light settings) on 4 vCPUs (AMD EPYC), summing to 4.7 min.", "r²SCAN single point, 2 runs (10 atoms, 507 k-points, spin-polarised, light settings): 1.9 to 2.1 min each on 16 vCPUs (AMD EPYC).", "r²SCAN relaxation, 3 runs (10 atoms): from 12 s (324 k-points, 7 steps) to 18 s (324 k-points, spin-polarised, 8 steps) on 16 vCPUs (AMD EPYC), summing to 46 s.", "r²SCAN single point, 92 runs (10 atoms): from 17 s (507 k-points, light settings) to 94 s (507 k-points, spin-polarised, light settings) on 4 vCPUs (AMD EPYC), summing to 81 min.", "r²SCAN single point, 2 runs (20 atoms, 200 k-points, spin-polarised, light settings): 16 s each on 16 vCPUs (AMD EPYC).", "r²SCAN single point, with its SCF unconverged, 2 runs (10 atoms, 507 k-points, spin-polarised, light settings): 3.7 to 6.3 min each on 4 vCPUs (AMD EPYC).", "r²SCAN single point with band energies (10 atoms, 676 k-points, bands at 169 k-points, spin-polarised): 21 s on 16 vCPUs (AMD EPYC).", "Together these used 7.9 vCPU-hours."]}}